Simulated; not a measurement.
{"formula": "Sr2Mg12Zn7", "space_group": "P-6", "property": "pair of antisites", "of": {"defect": "Mg and Zn on each other's sites", "charge": 0}, "method": {"name": "r²SCAN supercell, relaxed in a fixed cell", "program": "dft", "known_error": "It wasn't checked against measurement; in our tests larger cells changed it by up to 0.52 eV, and may change it by more where the two atoms aren't neighbours or leave their sites."}, "notes": ["Two nearby atoms of unlike elements, from among Mg, Sr and Zn, were exchanged in a supercell of 63 atoms that repeats every 11.2 Å, and all atoms were relaxed in the fixed cell.", "An element's sites are numbered in the order in which the structure lists them."], "structure": {"cell": {"a": 11.196, "c": 4.252}, "sites": [["Sr", "1a", 0, 0, 0], ["Sr", "1d", "1/3", "2/3", 0.5], ["Mg", "3j", 0.0987, 0.3828, 0], ["Mg", "3j", 0.3885, 0.2112, 0], ["Mg", "3k", 0.0486, 0.7617, 0.5], ["Mg", "3k", 0.5434, 0.115, 0.5], ["Zn", "1e", "2/3", "1/3", 0], ["Zn", "3j", 0.0746, 0.6138, 0], ["Zn", "3k", 0.2491, 0.0399, 0.5]], "relaxed_in": "r²SCAN", "starting_structure": "a calculated one from the Alexandria database"}, "values": {"energy_to_exchange_two_nearby_atoms_eV": 0.28}, "ground_state": {"method": "r²SCAN", "program": "dft", "energy_above_hull_meV_per_atom": 23, "magnetic_order": "none"}, "notes_on_the_results": {"notes": ["The cheapest pair that stays exchanged is Mg2–Zn1 (2.70 Å), whose exchange takes 0.28 eV.", "The mean distance to the atoms that were nearest to each site goes from 2.76 to 2.60 Å with Zn on Mg2's site (1 Mg and 3 Zn, which end at 2.55 to 2.70 Å) and from 2.90 to 3.10 Å with Mg on Zn1's site (1 Zn and 8 Mg, which end at 2.70 to 3.43 Å). Those atoms are each site's nearest before the swap, and needn't be so afterwards. The distances that shorten by 0.4 Å or more, to under 3.6 Å, are 1 Sr–Zn from 3.77 to 3.30 Å and 1 Mg–Zn from 4.05 to 3.39 Å.", "A learned potential (PET-OMat) gave DFT its first guesses, and found no other low minimum by pushing the atoms around this pair, leaving aside any in which it goes back. Also relaxed: Mg1–Zn2 (2.73 Å), 0.06 eV higher; Mg3–Zn1 (5.03 Å), 0.17 eV higher; Mg2–Zn2 (2.81 Å), 0.17 eV higher; Mg3–Zn2 (2.80 Å), 0.20 eV higher; Mg1–Zn1 (4.58 Å), 0.29 eV higher; Mg1–Zn2 (2.88 Å), 0.32 eV higher; Mg3–Zn3 (2.78 Å), 0.38 eV higher; Mg3–Zn3 (2.83 Å), 0.39 eV higher; Mg2–Zn3 (2.76 Å), 0.41 eV higher; Mg1–Zn3 (2.77 Å), 0.42 eV higher; Mg4–Zn2 (2.99 Å), 0.66 eV higher; Mg4–Zn1 (6.72 Å), 0.81 eV higher; and 3 more. Part of that comparison is only on the relaxation's coarser k-points. Mg4–Zn1 (3.00 Å), Sr1–Zn3 (3.35 Å) and Sr2–Zn2 (3.40 Å) don't count, since on relaxing one of the two atoms goes back to its own site. Further pairs were relaxed only with that potential, which puts Mg4–Sr2 (4.35 Å), Mg2–Sr2 (5.84 Å), another Mg2–Sr2 (5.84 Å) and 11 more higher, though it can misrank them."]}, "run_times": {"this_property": ["The learned potential PET-OMat, relaxations of a supercell with an antisite pair, 2 runs (63 atoms): 38 s (3 defect positions) and 95 s (30 defect positions) on 16 vCPUs.", "r²SCAN relaxation in a fixed cell, 20 runs (63 atoms, 3×3×3 k-mesh): from 62 s to 6.3 min (both of those: 4 steps) on 16 vCPUs, summing to 44 min.", "r²SCAN single point, 4 runs: from 21 s (21 atoms, 405 k-points) to 3.0 min (63 atoms, 135 k-points) on 16 vCPUs (AMD EPYC), summing to 8.1 min.", "r²SCAN single point (21 atoms, 81 k-points): 28 s on 4 vCPUs (AMD EPYC).", "Together these used 15 vCPU-hours.", "Its runs, timed or not, include those on the perfect crystal."]}}